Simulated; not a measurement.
{"material": "amorphous SiO₂/largely crystalline HfO₂ with an oxide layer of 75% C and 25% Dy", "family": "dipole layers between amorphous silica and largely crystalline hafnia", "design": {"dopant": "Dy", "codopant": "C", "share": 75}, "added_cations_1e14_per_cm2": {"C": 5.44, "Dy": 1.81}, "method": "Learned potentials made this structure. NEP89 quenched the two films, and PET-MAD relaxed them, and then, with every mass set to 25 u, melted the middle of the stack at 5000 K, held it at 3200 K for 4.5 ps, cooled it to 1400 K in 9 ps and then to 100 K, and relaxed it. r²SCAN in our DFT code at 500 eV (PAW, Γ point, dipole correction) then relaxed it for up to 12 steps, towards 0.12 eV/Å. Atoms tagged 0 stayed where the potentials put them, and those tagged 2 moved as one body. The undoped stacks' and crystalline oxides' values were calculated beforehand in our DFT code, with the same PAW files. A threshold shift is the vacuum step of a blank, which is the same stack with a layer of HfO₂, less this stack's. The learned potential is poor for open 4f shells, so it melted Y in place of Dy, and only the DFT relaxation tells the two apart. There Dy is trivalent, with its 4f electrons held in the core, so their levels are left out of the gap. In trials with C alone, no chain of bonds joined the silica to the hafnia in 12 of 16 cells. The shift of such a cell is that of two separate faces with the oxide between them, and not of a bonded gate stack. About half of the carbon was free CO₂.", "check_against_measurements": "This method missed its check: for six elements, differences between mean shifts were 0.32 V off, where 0.25 was allowed and predicting no change gives 0.44. That supports a large change's direction, and not its size. The other quantities are unchecked. No measured shift was compared for C. Measured with Dy alone, in other stacks: about −0.25 V from a 1 nm cap, of which an unknown share reached the interface (Van Elshocht et al., Journal of Vacuum Science and Technology B 27, 209, 2009).", "limits": "There is no silicon channel, gate metal or fixed charge, and the layer was put at the interface by hand. The potentials have no explicit long-range electrostatics. PET-MAD's energies favour large dipoles more than r²SCAN's do, so it probably exaggerates differences between layers. The slab's free faces can set its gap. The melt's height is fixed by an assumed volume for each oxide, which the added thickness mostly repeats.", "note": "This is one small glass. Its step scatters from glass to glass by 0.6 to 1.2 V, depending on the layer, so only the mean of many is a prediction. A state's shares are as our DFT code divides it among the atoms, and another division would give other shares.", "caution": "Some of these results are doubtful; see the notes after them.", "zero_of_the_shifts": "The blank only adds HfO₂ to HfO₂, which should shift nothing, yet its vacuum step lies 0.26 ± 0.05 V from that of the stack with no layer, for an unknown cause. So the zero of these shifts is unsure by about that much, and those from the blank were mostly more negative than the measured ones.", "r2SCAN": {"vacuum_step_hafnia_less_silica_eV": -0.449, "slab_gap_eV": 4.225, "highest_filled_state_shares": {"O": 0.95, "Si": 0.0, "Hf": 0.05, "C": 0.0, "Dy": 0.0}, "lowest_empty_state_shares": {"O": 0.44, "Si": 0.01, "Hf": 0.49, "C": 0.05, "Dy": 0.01}, "threshold_shift_V": -0.696, "largest_force_left_eV_per_angstrom": 0.351, "dopants": {"C": {"effective_coordination_number": 2.48, "oxygen_bond_angstrom": 1.219, "share_of_its_oxygens_on_Si": 0.0, "share_of_its_oxygens_on_Hf": 0.53}, "Dy": {"effective_coordination_number": 6.1, "oxygen_bond_angstrom": 2.319, "share_of_its_oxygens_on_Si": 0.0, "share_of_its_oxygens_on_Hf": 0.92}}, "Si_O_Si_bridges": 46, "oxygens_on_one_Si": 4, "O_O_bonds": 0}, "structure_from_the_learned_potentials": {"cell_angstrom": [10.5, 10.5, 30.0], "elements": "O O O O O O O O O Si O O Si Si O Si Si Si O O O O O O O Si O O O O O Si O O O O O O O O O O Si Si Si O Si O O O Si O O O Si Si O O Si Si Si O Si O Si Si O O Si O Si Si O Hf O O Hf Hf Hf O O Hf Hf O O O O Hf O O O O Hf Hf Hf Hf Hf O O O O Hf Hf O O O Hf O Hf O O O Hf Hf O O Hf O O Hf O Hf O O O Hf Hf O O O O O O Hf O O O O O O O O O O C O O O O C O O O O C C O C O O O O O Dy Dy C O", "tags": "01101110110101000101001000100111001000011100110111111101000100000100111121112212122111121122111111222112222212221121222222121221111122122212111111111111111111111111111", "positions_angstrom": [[2.528, 2.356, 7.802], [2.732, 8.062, 11.114], [9.278, 0.135, 10.606], [9.384, 2.866, 5.53], [3.012, 2.795, 11.725], [0.642, 4.107, 11.764], [9.473, 9.194, 12.74], [5.701, 1.542, 8.188], [5.06, 1.701, 10.689], [2.407, 8.578, 9.577], [9.777, 0.232, 5.799], [9.402, 5.201, 9.941], [1.121, 2.605, 8.576], [8.708, 0.018, 12.115], [4.651, 5.591, 5.26], [5.046, 5.304, 8.414], [5.757, 1.38, 6.575], [10.016, 9.499, 9.728], [10.267, 6.33, 7.615], [8.757, 1.549, 12.608], [6.161, 8.542, 7.917], [0.676, 4.146, 8.42], [4.925, 8.624, 12.655], [8.3, 8.687, 6.248], [2.06, 7.514, 8.4], [2.782, 2.344, 6.184], [3.315, 0.033, 11.474], [6.246, 7.569, 5.474], [6.214, 5.723, 7.382], [9.52, 8.085, 10.384], [1.14, 9.584, 9.696], [9.778, 4.95, 11.506], [2.756, 3.814, 5.496], [6.211, 10.37, 6.1], [7.352, 2.52, 10.421], [10.495, 1.789, 7.735], [9.468, 9.701, 8.254], [2.093, 6.323, 6.091], [4.251, 1.66, 5.962], [3.84, 9.128, 9.034], [1.092, 2.134, 10.12], [6.077, 8.785, 10.363], [6.706, 8.83, 6.42], [8.045, 3.649, 6.116], [3.385, 9.073, 12.232], [6.58, 2.758, 13.106], [3.29, 5.213, 6.078], [7.496, 7.597, 12.184], [1.076, 1.615, 12.84], [4.845, 6.653, 9.313], [3.969, 1.483, 11.817], [5.5, 3.995, 9.271], [7.089, 10.173, 12.326], [9.852, 6.387, 12.292], [1.117, 7.121, 7.129], [7.769, 2.735, 12.006], [1.428, 1.684, 5.535], [7.371, 4.934, 5.288], [9.78, 4.975, 8.381], [1.385, 2.657, 11.642], [6.162, 5.963, 5.777], [6.855, 2.518, 6.14], [9.676, 9.382, 6.683], [8.59, 4.231, 7.556], [10.389, 1.69, 6.103], [5.2, 8.245, 9.139], [3.717, 4.89, 7.609], [0.492, 8.458, 6.438], [6.367, 8.748, 11.924], [7.392, 4.73, 15.804], [5.928, 2.449, 9.563], [9.112, 7.784, 11.937], [3.491, 9.065, 24.74], [4.119, 2.146, 17.664], [9.238, 7.272, 15.178], [6.051, 5.614, 14.138], [1.742, 2.664, 24.31], [1.743, 7.914, 24.307], [1.822, 4.105, 20.536], [6.994, 6.624, 24.676], [2.975, 1.122, 16.021], [3.491, 5.25, 23.209], [5.242, 7.913, 24.308], [5.35, 2.46, 16.003], [10.385, 10.481, 20.987], [2.973, 0.595, 18.526], [7.186, 5.198, 21.164], [10.496, 10.5, 23.209], [9.684, 7.232, 19.458], [8.155, 4.686, 19.007], [10.49, 3.815, 24.733], [5.241, 9.38, 22.92], [1.832, 10.05, 17.118], [1.756, 0.484, 20.252], [5.315, 4.466, 20.079], [6.043, 1.498, 14.512], [8.574, 3.599, 20.646], [3.553, 0.191, 21.142], [10.493, 6.626, 24.676], [3.494, 1.375, 24.682], [1.743, 4.129, 22.918], [5.255, 1.164, 20.438], [2.069, 0.584, 14.255], [8.744, 9.384, 22.916], [1.744, 1.402, 22.728], [8.746, 6.655, 22.722], [8.742, 2.662, 24.303], [10.493, 9.067, 24.734], [9.132, 0.094, 19.384], [6.989, 3.813, 24.729], [5.239, 1.401, 22.722], [6.993, 1.374, 24.673], [7.808, 6.756, 19.95], [1.134, 7.246, 18.996], [5.242, 6.652, 22.724], [7.954, 1.813, 15.92], [5.24, 2.663, 24.303], [8.742, 4.132, 22.915], [8.748, 1.404, 22.72], [10.492, 5.249, 23.208], [1.745, 6.651, 22.724], [6.992, 10.497, 23.207], [4.322, 1.238, 13.422], [3.492, 3.816, 24.736], [1.717, 5.374, 19.079], [6.991, 5.249, 23.208], [3.492, 10.498, 23.213], [10.397, 4.528, 21.084], [8.471, 0.037, 17.198], [5.753, 1.328, 18.427], [3.95, 2.76, 19.928], [1.271, 2.336, 19.955], [1.745, 9.378, 22.916], [8.744, 7.916, 24.304], [7.067, 10.38, 15.427], [3.492, 6.624, 24.68], [10.493, 1.374, 24.68], [5.24, 4.13, 22.913], [5.267, 3.96, 18.146], [6.993, 9.065, 24.733], [5.073, 7.062, 16.498], [7.709, 9.042, 19.298], [3.615, 5.21, 21.053], [6.836, 8.207, 21.138], [4.648, 8.129, 16.5], [2.557, 3.806, 16.925], [5.736, 6.448, 19.486], [8.744, 2.034, 19.317], [8.549, 4.134, 12.153], [6.713, 5.174, 14.963], [5.494, 9.512, 19.869], [2.583, 9.275, 13.606], [1.669, 8.104, 17.302], [7.162, 0.039, 20.922], [1.875, 3.7, 15.986], [7.88, 0.53, 16.22], [4.212, 9.209, 16.495], [9.912, 6.57, 15.802], [1.212, 3.578, 15.056], [6.549, 2.844, 20.586], [0.775, 10.377, 15.48], [0.464, 10.356, 18.554], [2.394, 8.277, 20.075], [4.443, 7.727, 20.775], [7.201, 3.025, 17.738], [6.779, 9.301, 20.302], [0.058, 5.846, 16.44]]}, "structure_after_r2SCAN": {"cell_angstrom": [10.5, 10.5, 30.0], "elements": "O O O O O O O O O Si O O Si Si O Si Si Si O O O O O O O Si O O O O O Si O O O O O O O O O O Si Si Si O Si O O O Si O O O Si Si O O Si Si Si O Si O Si Si O O Si O Si Si O Hf O O Hf Hf Hf O O Hf Hf O O O O Hf O O O O Hf Hf Hf Hf Hf O O O O Hf Hf O O O Hf O Hf O O O Hf Hf O O Hf O O Hf O Hf O O O Hf Hf O O O O O O Hf O O O O O O O O O O C O O O O C O O O O C C O C O O O O O Dy Dy C O", "tags": "01101110110101000101001000100111001000011100110111111101000100000100111121112212122111121122111111222112222212221121222222121221111122122212111111111111111111111111111", "positions_angstrom": [[2.528, 2.356, 7.802], [2.716, 8.081, 11.084], [9.304, 0.227, 10.609], [9.384, 2.866, 5.53], [2.947, 2.907, 11.544], [0.616, 4.278, 11.672], [9.376, 9.288, 12.743], [5.701, 1.542, 8.188], [4.99, 1.684, 10.644], [2.388, 8.598, 9.556], [9.777, 0.232, 5.799], [9.345, 5.269, 9.91], [1.121, 2.605, 8.576], [8.633, 0.109, 12.082], [4.651, 5.591, 5.26], [5.046, 5.304, 8.414], [5.757, 1.38, 6.575], [9.988, 9.548, 9.742], [10.267, 6.33, 7.615], [8.655, 1.626, 12.618], [6.161, 8.542, 7.917], [0.676, 4.146, 8.42], [4.839, 8.779, 12.637], [8.3, 8.687, 6.248], [2.06, 7.514, 8.4], [2.782, 2.344, 6.184], [3.143, 0.085, 11.404], [6.246, 7.569, 5.474], [6.214, 5.723, 7.382], [9.43, 8.167, 10.41], [1.112, 9.59, 9.686], [9.704, 5.053, 11.481], [2.756, 3.814, 5.496], [6.211, 10.37, 6.1], [7.305, 2.532, 10.416], [10.495, 1.789, 7.735], [9.468, 9.701, 8.254], [2.093, 6.323, 6.091], [4.251, 1.66, 5.962], [3.815, 9.151, 8.992], [1.001, 2.162, 10.111], [6.011, 8.774, 10.352], [6.706, 8.83, 6.42], [8.045, 3.649, 6.116], [3.289, 9.138, 12.199], [6.438, 2.9, 13.015], [3.29, 5.213, 6.078], [7.397, 7.679, 12.224], [0.982, 1.854, 12.8], [4.817, 6.658, 9.291], [3.816, 1.542, 11.698], [5.476, 3.998, 9.274], [7.024, 10.262, 12.187], [9.745, 6.472, 12.296], [1.117, 7.121, 7.129], [7.69, 2.81, 11.998], [1.428, 1.684, 5.535], [7.371, 4.934, 5.288], [9.78, 4.975, 8.381], [1.322, 2.82, 11.568], [6.162, 5.963, 5.777], [6.855, 2.518, 6.14], [9.676, 9.382, 6.683], [8.59, 4.231, 7.556], [10.389, 1.69, 6.103], [5.166, 8.248, 9.115], [3.717, 4.89, 7.609], [0.492, 8.458, 6.438], [6.285, 8.833, 11.91], [6.802, 4.94, 15.685], [5.896, 2.449, 9.559], [9.006, 7.873, 11.962], [2.673, 9.205, 24.476], [3.461, 2.334, 17.432], [8.391, 7.621, 15.164], [5.493, 5.713, 13.93], [0.924, 2.804, 24.045], [0.925, 8.053, 24.043], [0.989, 4.336, 20.274], [6.176, 6.764, 24.412], [2.617, 1.191, 15.828], [2.673, 5.389, 22.945], [4.424, 8.052, 24.044], [4.857, 2.735, 15.819], [9.618, 10.646, 20.756], [2.222, 0.845, 18.314], [6.374, 5.334, 20.915], [9.678, 10.64, 22.944], [8.899, 7.46, 19.294], [7.428, 4.852, 18.805], [9.672, 3.955, 24.469], [4.423, 9.52, 22.656], [1.158, 10.17, 16.964], [0.97, 0.738, 20.028], [4.532, 4.633, 19.862], [5.698, 1.751, 14.433], [7.794, 3.741, 20.421], [2.754, 0.328, 20.885], [9.675, 6.765, 24.412], [2.675, 1.515, 24.418], [0.925, 4.268, 22.654], [4.468, 1.309, 20.193], [1.822, 0.62, 14.114], [7.926, 9.523, 22.652], [0.926, 1.542, 22.464], [7.927, 6.794, 22.457], [7.924, 2.802, 24.038], [9.675, 9.207, 24.469], [8.37, 0.21, 19.178], [6.171, 3.953, 24.465], [4.421, 1.54, 22.458], [6.175, 1.513, 24.408], [7.04, 6.953, 19.795], [0.321, 7.407, 18.735], [4.424, 6.791, 22.46], [7.435, 1.903, 15.898], [4.422, 2.803, 24.039], [7.924, 4.272, 22.65], [7.93, 1.544, 22.456], [9.674, 5.388, 22.943], [0.927, 6.79, 22.46], [6.174, 10.637, 22.943], [4.074, 1.347, 13.308], [2.674, 3.956, 24.471], [0.888, 5.528, 18.763], [6.173, 5.389, 22.943], [2.674, 10.638, 22.949], [9.584, 4.752, 20.836], [7.928, 0.02, 17.019], [5.046, 1.48, 18.188], [3.209, 2.898, 19.67], [0.455, 2.572, 19.704], [0.927, 9.517, 22.652], [7.926, 8.055, 24.04], [6.557, 10.508, 15.237], [2.674, 6.764, 24.415], [9.674, 1.514, 24.415], [4.422, 4.27, 22.649], [4.534, 4.144, 17.931], [6.175, 9.205, 24.468], [4.046, 6.964, 16.14], [6.908, 9.171, 19.071], [2.8, 5.358, 20.788], [6.027, 8.398, 20.934], [3.71, 8.038, 16.394], [1.77, 3.86, 16.658], [4.964, 6.619, 19.269], [7.989, 2.15, 19.104], [8.507, 4.19, 12.12], [6.132, 5.322, 14.801], [4.71, 9.679, 19.621], [2.437, 9.298, 13.544], [0.801, 8.248, 17.023], [6.387, 0.198, 20.663], [0.9, 3.862, 15.875], [7.345, 0.598, 16.09], [3.401, 9.139, 16.643], [8.95, 6.896, 15.874], [0.052, 3.872, 15.093], [5.777, 2.998, 20.315], [0.347, 10.561, 15.217], [-0.246, 10.518, 18.356], [1.657, 8.381, 19.746], [3.672, 7.906, 20.532], [6.493, 3.2, 17.581], [5.986, 9.466, 20.062], [-1.022, 6.143, 16.588]]}, "notes_on_the_results": {"known_limit": "Where our DFT code holds a lanthanide's 4f shell in the core, it uses pslibrary's PAW files with an added f projector. That projector was set by agreement with VASP, so a repeat in VASP isn't wholly independent. "}, "run_times": ["melt and quench of 2 cells with the learned potential PET-MAD, 64 runs (167 atoms): 2,157 to 5,094 s each on 4 vCPUs (AMD EPYC, Intel Xeon).", "r²SCAN relaxation in our DFT code, 122 runs (167 atoms): 182 to 1,385 s each on 16 vCPUs (AMD EPYC, Intel Xeon).", "HSE06 single point in our DFT code, 4 runs (167 atoms): 470 to 719 s each on 16 vCPUs (AMD EPYC).", "r²SCAN relaxation in our DFT code (167 atoms): 643 s on 16 vCPUs (AMD EPYC)."]}